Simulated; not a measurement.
{"material": "amorphous Sb₃₈Ge₂₇S₃₅", "family": "infrared chalcogenide glasses", "design": {"base": "Ge", "second": "Sb", "second_percent": 38, "third": "S", "third_percent": 35, "fourth": null, "fourth_percent": 0}, "nominal_atomic_percent": {"Ge": 27.0, "S": 35.0, "Sb": 38.0}, "method": "One cell of this glass, which learned potentials quenched from the melt and DFT then relaxed. One cell's values scatter about the glass's. The melts were cooled under a load, which was chosen to bring six trial glasses near their measured densities. So fast a quench leaves more disorder than a real glass has, and the composition may really crystallise or unmix. VASP then calculated the cells in r²SCAN+rVV10 at one k-point, without spin. A cell counts as relaxed if no force is over 0.15 eV/Å. A learned potential proposes how the ions follow a strain or a field, and directions in which it slides are pinned. That can leave one cell's modulus a fifth too high. The moduli are Voigt's averages, an upper bound. Neighbours are counted within 0.4 Å of the sum of their covalent radii but not across four-membered rings, and their means are over the atoms. The mean bond length averages each kind of bond's median. The formation energy is from the elements' crystals and molecules, whose runs had their own cutoff and k-meshes, with no correction. The electrons' responses are plain r²SCAN's. The spectrum is of independent electrons on a finer mesh, with the empty bands raised by HSE06's shift. Tauc's line is fitted where α is 100,000 to 400,000 per cm. The index is at 1550 nm, from that spectrum alone. The index leaves out the defects' absorption, below the Tauc gap or under 0.25 eV in r²SCAN. A nearly gapless cell's index can be a fifth from the others'.", "check_against_measurements": {"summary": "Against measurements on chalcogenide films and glasses, this method's mean error, and its root-mean-square error in a change, were: density 3% low and 4% (32 cases, and 1 with no value); Young's modulus 14% low and 20% (32 cases); index 7% high and 11% (18 cases); dielectric constant κ 4% high and 24% (8 cases, and 2 with no value); Tauc gap 22% low and 29% (27 cases). Over amorphous materials of all sorts, they were 1% high and 2% for 50 bond lengths, and 1% high and 13% for 53 coordination numbers. Between like materials the Tauc gap did no better than predicting no change. There were too few cases to judge dielectric constant κ. No formation energy or thermal conductivity was compared.", "properties": {"density": {"bar": "met", "least_change_taken_as_resolved": "10%"}, "Young's modulus": {"bar": "missed, with an error in a change of 20%, against a bar of 13% and 44% for predicting no change", "least_change_taken_as_resolved": "22%"}, "refractive index": {"bar": "missed, with an error in a change of 11%, against a bar of 3.5% and 22% for predicting no change", "least_change_taken_as_resolved": "13%"}, "mean bond length": {"bar": "missed, with an error in a change of 2.7% among films, against a bar of 2% and 22% for predicting no change", "least_change_taken_as_resolved": "4%"}, "mean coordination number": {"bar": "missed, with an error in a change of 13% (15% among films), against a bar of 10% and 69% for predicting no change", "least_change_taken_as_resolved": "17%"}}, "failed": {"Tauc gap, between like materials": "an error in a change of 29%, against a bar of 9% and 24% for predicting no change"}}, "atoms_in_the_cell": {"Ge": 27, "S": 35, "Sb": 38}, "density_g_per_cm3": 4.719, "youngs_modulus_gpa": 31.672, "mean_coordination": 2.96, "mean_bond_length_angstrom": 2.563, "formation_energy_ev_per_atom": -0.057, "refractive_index": 4.247, "tauc_gap_ev": 0.516, "bulk_modulus_gpa": 24.293, "shear_modulus_gpa": 12.346, "hse06_gap_between_levels_at_gamma_ev": 0.536, "failures": ["It gave no response to a field. The electrons didn't reach self-consistency."], "structure_from_the_learned_potential": {"cubic_cell_side_angstrom": 13.904, "positions_angstrom": {"Ge": [[3.612, 1.888, 12.703], [5.371, 5.859, 6.739], [6.076, 6.447, 1.248], [1.486, 3.95, 10.092], [9.077, 3.173, 10.36], [6.88, 3.351, 4.756], [10.756, 11.065, 8.4], [0.087, 10.081, 6.767], [11.434, 8.305, 5.354], [4.73, 12.144, 10.647], [7.897, 0.363, 2.989], [8.18, 10.564, 0.338], [7.283, 8.398, 5.042], [12.515, 5.291, 2.615], [7.625, 8.389, 13.086], [1.905, 3.602, 12.468], [4.003, 13.34, 7.387], [4.656, 8.991, 8.716], [6.836, 0.653, 0.721], [10.862, 0.4, 7.454], [2.345, 10.676, 5.794], [12.889, 9.262, 10.703], [10.882, 9.353, 12.118], [3.31, 2.149, 5.195], [9.63, 3.761, 2.512], [2.012, 6.802, 8.25], [3.934, 8.302, 3.461]], "S": [[5.41, 8.038, 13.367], [8.081, 5.225, 10.875], [12.671, 10.247, 4.951], [10.244, 12.312, 6.578], [11.086, 3.682, 9.215], [4.346, 1.612, 7.311], [2.743, 5.535, 13.145], [6.391, 1.029, 4.479], [8.369, 6.793, 0.571], [9.438, 8.753, 3.906], [7.401, 3.906, 2.569], [5.714, 10.166, 10.316], [7.946, 12.128, 3.787], [2.557, 8.74, 9.448], [6.316, 13.765, 10.553], [6.13, 8.432, 2.877], [10.489, 8.912, 7.57], [2.409, 12.956, 5.869], [7.461, 2.964, 8.705], [13.874, 7.81, 7.196], [3.016, 6.854, 2.066], [5.942, 7.217, 8.762], [10.432, 1.582, 13.901], [3.04, 12.517, 9.252], [4.603, 3.949, 4.569], [9.751, 0.302, 9.446], [3.598, 4.476, 9.48], [7.378, 6.172, 5.577], [1.638, 3.6, 6.256], [5.853, 12.225, 7.043], [10.527, 5.385, 3.765], [13.679, 6.318, 4.216], [1.629, 3.58, 2.313], [0.52, 5.978, 9.931], [3.765, 7.492, 5.614]], "Sb": [[2.302, 13.726, 13.634], [9.826, 11.869, 12.533], [11.995, 5.075, 12.332], [13.853, 12.755, 12.319], [2.96, 0.553, 2.601], [13.329, 11.381, 9.08], [4.404, 6.218, 11.383], [12.481, 12.631, 0.899], [13.608, 9.971, 1.068], [13.501, 0.381, 7.209], [3.702, 11.352, 12.969], [4.856, 2.412, 1.11], [7.619, 0.59, 8.152], [13.505, 6.685, 0.247], [8.59, 11.17, 10.0], [4.648, 12.239, 3.37], [8.55, 0.855, 12.515], [13.472, 2.89, 13.409], [11.237, 8.425, 0.687], [8.873, 8.319, 10.693], [9.65, 3.999, 13.773], [11.054, 4.502, 6.919], [0.905, 8.894, 12.515], [10.341, 1.349, 3.484], [0.178, 13.574, 3.152], [2.118, 5.421, 3.972], [2.401, 10.46, 3.131], [1.013, 1.417, 9.496], [12.665, 1.215, 11.243], [4.979, 2.334, 10.43], [4.903, 10.014, 6.289], [6.351, 4.223, 12.302], [9.696, 10.863, 2.624], [5.935, 12.052, 0.747], [13.288, 2.844, 5.758], [13.345, 2.533, 2.767], [12.088, 7.339, 8.935], [9.425, 2.226, 6.069]]}}, "structure_relaxed_by_dft": {"cubic_cell_side_angstrom": 13.947, "positions_angstrom": {"Ge": [[3.678, 1.823, 12.712], [5.577, 5.907, 6.621], [6.121, 6.492, 1.323], [1.493, 3.912, 10.092], [9.279, 3.114, 10.425], [6.68, 3.368, 4.921], [10.762, 11.038, 8.455], [0.085, 10.013, 6.852], [11.46, 8.341, 5.376], [4.83, 12.099, 10.623], [7.882, 0.404, 3.042], [8.278, 10.623, 0.347], [7.446, 8.641, 5.023], [12.308, 5.686, 2.488], [7.667, 8.419, 13.176], [1.948, 3.537, 12.474], [3.89, 13.41, 7.4], [4.664, 8.954, 8.639], [6.807, 0.668, 0.782], [10.773, 0.379, 7.481], [2.328, 10.67, 5.864], [12.83, 9.295, 10.827], [10.837, 9.377, 12.363], [3.193, 2.205, 5.148], [9.558, 3.824, 2.645], [1.967, 6.764, 8.169], [4.045, 8.337, 3.474]], "S": [[5.454, 8.038, 13.44], [8.136, 5.133, 10.853], [12.663, 10.322, 5.099], [10.106, 12.287, 6.676], [11.284, 3.548, 9.185], [4.192, 1.666, 7.233], [2.839, 5.463, 13.161], [6.392, 1.005, 4.587], [8.4, 6.806, 0.625], [9.553, 8.801, 3.759], [7.33, 3.957, 2.732], [5.759, 10.084, 10.251], [7.973, 12.191, 3.816], [2.554, 8.712, 9.34], [6.427, 13.737, 10.74], [6.214, 8.566, 2.856], [10.442, 8.886, 7.66], [2.29, 12.957, 5.908], [7.532, 2.742, 8.829], [13.789, 7.748, 7.254], [3.112, 6.871, 2.098], [5.918, 7.143, 8.732], [10.517, 1.667, 0.046], [3.061, 12.663, 9.378], [4.409, 3.938, 4.339], [9.923, 0.202, 9.59], [3.635, 4.461, 9.487], [7.578, 6.44, 5.565], [1.497, 3.554, 6.136], [5.764, 12.32, 7.084], [10.465, 5.433, 3.901], [13.644, 6.675, 4.021], [1.559, 3.721, 2.312], [0.552, 5.949, 9.93], [3.913, 7.531, 5.616]], "Sb": [[2.384, 13.678, 13.676], [9.95, 12.054, 12.725], [12.058, 5.232, 12.384], [0.068, 12.737, 12.304], [2.958, 0.639, 2.666], [13.334, 11.322, 9.119], [4.458, 6.21, 11.374], [12.61, 12.616, 0.847], [13.691, 9.896, 1.096], [13.413, 0.38, 7.123], [3.844, 11.343, 12.978], [4.858, 2.485, 1.101], [7.664, 0.299, 8.511], [13.935, 6.707, 0.061], [8.767, 11.132, 10.234], [4.638, 12.302, 3.401], [8.553, 0.999, 12.643], [13.477, 2.905, 13.316], [11.462, 8.127, 0.784], [8.895, 8.308, 10.813], [9.709, 4.065, 13.903], [11.086, 4.42, 6.899], [0.957, 9.001, 12.5], [10.342, 1.389, 3.513], [0.106, 13.873, 3.037], [1.975, 5.579, 3.969], [2.435, 10.442, 3.184], [0.992, 1.378, 9.379], [12.747, 1.13, 11.209], [5.019, 2.388, 10.394], [4.915, 10.068, 6.261], [6.418, 4.178, 12.306], [9.761, 10.995, 2.64], [5.972, 12.067, 0.817], [13.179, 2.769, 5.588], [13.253, 2.734, 2.48], [12.046, 7.36, 9.077], [9.359, 2.229, 6.087]]}}, "run_times": ["melt and quench on a learned NEP in LAMMPS, and an anneal on PET-MAD-S 1.6, 6 runs (100 atoms): 1,308 to 1,355 s each on 4 vCPUs (AMD EPYC).", "r²SCAN+rVV10 relaxation in VASP, 6 runs (100 atoms): 453 to 1,876 s each on 16 vCPUs (AMD EPYC, Intel Xeon).", "r²SCAN response to a field in VASP, with no result, 2 runs: 6,551 to 7,106 s each on 16 vCPUs (AMD EPYC).", "r²SCAN+rVV10 elastic constants in VASP, 6 runs (100 atoms): 709 to 1,094 s each on 16 vCPUs (AMD EPYC, Intel Xeon).", "HSE06 levels in VASP, 4 runs (100 atoms): 183 to 285 s each on 16 vCPUs (AMD EPYC, Intel Xeon).", "r²SCAN optical spectrum in VASP, 4 runs (100 atoms): 554 to 736 s each on 16 vCPUs (AMD EPYC, Intel Xeon).", "r²SCAN response to a field in VASP, 2 runs (100 atoms): 1,462 to 1,854 s each on 16 vCPUs (Intel Xeon).", "r²SCAN+rVV10 force constants in VASP, 2 runs (100 atoms): 457 to 577 s each on 16 vCPUs (AMD EPYC)."]}